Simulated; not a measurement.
{"step": "Si2H6* → SiH3SiH2* + H*", "face": "ZrSi₂(021)", "about": "Part of a network of reactions for the thermal atomic layer deposition of ZrSi2 on itself. The slab was cut from the crystal at rev-vdW-DF2's lattice (a = 3.698, b = 14.789, c = 3.674 Å), and is 8.9 Å thick, with its lowest 56% of atoms held and Si outermost. In rev-vdW-DF2 it had the lowest surface energy, by only 2.8%, of 36 endings of 9 low-index faces that aren't polar, each in its smallest cell, at chemical potentials midway between those of the film's equilibria with its two neighbouring solids. In rev-vdW-DF2's tests of this slab with Cl, CO and an adatom, a finer k-mesh than the energies' moved an energy of adsorption by up to 0.02 eV (1.3%), a wider cell (where the site was the same) by 0.03 eV (2.3%), and more held layers by 0.10 eV (7.1%), where the percentages are of those energies' mean size. By rev-vdW-DF2's static energies this ending would take up more Si even at the film's Si-poor limit, so a lone fragment here binds to a face that would probably be partly covered.", "method": "Plane-wave PAW DFT in our DFT code. rev-vdW-DF2 made the structures and vibrations, from starts that learned potentials proposed, and r²SCAN+rVV10, optB88-vdW and RPBE are single points on those structures. optB88-vdW is close kin to rev-vdW-DF2, so their agreement shows little, and RPBE has no dispersion, so it binds large fragments too weakly. A star marks what is adsorbed. Each fragment is alone in its cell on a clean face, where a film that grows is crowded and rough. Energies are electronic, with no zero-point energy unless they say so. The slab is Zr18Si36, with its lowest 30 atoms held, in a cell of 0.92 nm² by 27.5 Å, with a dipole correction. Its k-mesh is 2×2 shifted for structures and 3×3 for energies, which are extrapolated from a Gaussian smearing of 0.2 eV. Each energy had a search for lower electronic states. rev-vdW-DF2's also tested for a magnet, and the other methods have spin only where it found one. Wavenumbers are with the slab held still, so by the reduced mass the stretch of a bond to one of its atoms is too low, by up to about half where that atom is much the lighter. Reactants and products are each at their lowest found, and apart, from runs that aren't among those timed here. For a metal complex that any cycle doses, a whole silane, H2, O2, O3 and N2O, that is only among the forms in which it lands from the gas. Free molecules and solids were relaxed in rev-vdW-DF2 too, in cells and meshes of their own, and each method has one cutoff for them and the slab. Atoms count as bonded within 1.22 times the sum of their covalent radii plus 0.1 Å, and hollows of different stacking aren't told apart.", "search": "The learned potential PET-MAD began 18 scans and 40 guesses with the bonds half made, and refined the lowest, which it also tried at 24 other places. Another learned potential climbed from 32 copies of the lowest tops. DFT tried 4 of the lowest paths, and a lower one may exist. Moves between sites and conformers are taken to be faster than the step. One calculator jumped between all these structures, which is the likely cause of any warning on its trajectory's energy.", "known_errors": ["Against 15 barriers of small molecules on Ru, Rh, Ir and NiAl, derived from measurements (three are those of functionals that match molecular beams, one of them RPBE), the mean absolute error was 0.41 eV (46% of the mean size) in rev-vdW-DF2, 0.50 (55%) in r²SCAN+rVV10, 0.35 (39%) in optB88-vdW and 0.16 (18%) in RPBE. On average rev-vdW-DF2 put the 7 from the gas 0.56 eV (77%) too low, the 5 splittings on the surface 0.29 eV (31%) too low and the 3 recombinations 0.28 eV (22%) too high. In rev-vdW-DF2, 29 differences between them of over 0.2 eV (0.87 on average) were 58% off, and 86% had the right sign. So rev-vdW-DF2 missed our pass mark (0.2 eV and 25%, with differences under 50% off and 85% right in sign). RPBE met it. Trends between faces are barely tested. No measured case had a halogen, a precursor or a large ligand, or was on Mo or a silicide.", "A random 162 steps were searched again on PET-MAD alone, about three times as hard and from another seed. In rev-vdW-DF2 its top was over 0.1 eV lower (about 14% of a typical barrier) in 24, and that much higher in 11. Only 10 of the lower ones were converged saddles that lead to the products, and those were at most 0.5 eV lower.", "As a test of the program alone, VASP made r²SCAN+rVV10 single points on the same structures for 1099 steps of smaller fragments without spin. Its barriers differed from our DFT code's by a mean 0.004 eV (0.6% of their mean size), and by at most 0.03."], "outcome": "The top is a saddle that was converged on DFT's forces, with a negative curvature along its mode. DFT relaxations from its two sides gave the structures before and after it. Those could stop at 0.05 eV/Å, so either may be a shelf and no true minimum.", "top_above_the_reactants_eV": {"rev-vdW-DF2": 0.08, "r²SCAN+rVV10": 0.1, "optB88-vdW": 0.16, "RPBE": 0.08, "range": "0.08 eV, 76% of their mean size (0.08 eV without RPBE)"}, "top_above_the_free_molecule_eV": {"rev-vdW-DF2": -0.46, "r²SCAN+rVV10": -0.44, "optB88-vdW": -0.36, "RPBE": 0.47, "range": "0.93 eV, 215% of their mean size (0.10 eV without RPBE)", "signs": "differ, but only by RPBE's"}, "reaction_energy_eV": {"rev-vdW-DF2": -1.4, "r²SCAN+rVV10": -1.55, "optB88-vdW": -1.3, "RPBE": -1.33, "range": "0.25 eV, 18% of their mean size (0.25 eV without RPBE)", "signs": "agree"}, "rates": {"about": "By transition-state theory, at kT/h over the highest in free energy of the top and the two sides, with no tunnelling, diffusion or count of equivalent paths. Where two fragments meet, a constant is per site, and is to be multiplied by both coverages. The adsorbate's atoms vibrate harmonically on a rigid slab, with imaginary modes and those under 50 cm⁻¹ raised to that, which understates the entropy of what is loosely bound.", "°C": [200, 300, 400], "forward": {"rev-vdW-DF2_zero_point_change_to_the_top_eV": -0.07, "rev-vdW-DF2_prefactor_over_the_top_at_300_°C_per_s": "1.9e+12", "log10_rate_constant_per_s": {"rev-vdW-DF2": [12.1, 12.2, 12.2], "r²SCAN+rVV10": [12.0, 12.0, 12.1], "optB88-vdW": [11.3, 11.5, 11.6], "RPBE": [12.1, 12.2, 12.2], "range": [0.8, 0.7, 0.6], "range_without_RPBE": [0.8, 0.7, 0.6]}}, "backward": {"rev-vdW-DF2_zero_point_change_to_the_top_eV": -0.06, "rev-vdW-DF2_prefactor_over_the_top_at_300_°C_per_s": "2.3e+13", "log10_rate_constant_per_s": {"rev-vdW-DF2": [-1.9, 0.8, 2.8], "r²SCAN+rVV10": [-3.7, -0.7, 1.5], "optB88-vdW": [-1.7, 1.0, 2.9], "RPBE": [-1.1, 1.5, 3.3], "range": [2.6, 2.2, 1.8], "range_without_RPBE": [2.0, 1.7, 1.4]}}, "from_the_gas": {"about": "Of an ideal gas that is trapped at every collision, and then either leaves or takes this step, on 15 sites a nm².", "collisions_per_site_and_s_at_10_Pa": [10000.0, 9300.0, 8600.0], "log10_chance_per_collision": {"rev-vdW-DF2": [0.0, -0.2, -0.4], "r²SCAN+rVV10": [0.0, -0.2, -0.5], "optB88-vdW": [-0.3, -0.6, -1.0], "RPBE": [-8.8, -7.9, -7.2], "range": [8.8, 7.7, 6.8], "range_without_RPBE": [0.3, 0.4, 0.6]}}}, "in_rev-vdW-DF2": {"apart": {"Si2H6*": "Si to 1 Zr (×2); H to 1 Zr (×2)", "H*": "H to 1 Si and 1 Zr", "SiH3SiH2*": "Si to 1 Si and 1 Zr; H to 1 Zr (×2); Si to 1 Zr"}, "along_the_path": {"before": {"eV_against_the_top_on_the_structures_mesh": -0.07, "parting_Si1–H4_Å": 1.53, "bonded": "Si to 1 Zr (×2); H to 1 Zr (×2)"}, "top": {"eV_against_the_top_on_the_structures_mesh": 0.0, "parting_Si1–H4_Å": 1.78, "bonded": "Si to 1 Si and 1 Zr; H to 1 Si and 1 Zr; Si to 1 Zr; H to 1 Zr"}, "after": {"eV_against_the_top_on_the_structures_mesh": -0.6, "parting_Si1–H4_Å": 4.12, "bonded": "Si to 1 Si and 1 Zr; H to 1 Zr (×2); H to 1 Si and 1 Zr"}}, "at_the_top": {"bonds_to_the_slab_Å": {"Si1–Si(s)": [2.9], "Si1–Zr(s)": [2.95], "H4–Si(s)": [1.91], "H4–Zr(s)": [2.01], "Si5–Zr(s)": [3.38], "H7–Zr(s)": [2.08]}, "own_bonds_Å": {"Si1–H2": 1.5, "Si1–H3": 1.51, "Si1–H4": 1.78, "Si1–Si5": 2.37, "Si5–H6": 1.5, "Si5–H7": 1.54, "Si5–H8": 1.5}, "bader_charge_e": -0.44, "bader_charges_e": {"Si1": 1.53, "H2": -0.64, "H3": -0.63, "H4": -0.49, "Si5": 1.74, "H6": -0.64, "H7": -0.68, "H8": -0.63}, "work_function_eV": {"clean": 4.95, "with_it": 4.86}, "d_band_centre_of_the_bonded_atoms_when_clean_eV": 1.29, "largest_move_of_a_slab_atom_Å": 0.09, "wavenumbers_cm-1": "231i 68 82 107 145 242 311 411 420 449 568 577 682 722 750 889 903 932 1359 1941 2031 2067 2095 2123", "structure_Å": "Si1 0.00 0.00 1.66; H2 -1.37 0.10 2.27; H3 0.75 -0.94 2.58; H4 -0.18 -1.45 0.64; Si5 1.09 2.07 2.03; H6 0.25 3.19 2.56; H7 1.77 2.75 0.82; H8 2.28 1.91 2.93; Zr(s) -0.12 -0.68 -1.20; Si(s) 2.38 -0.16 0.02; Si(s) 0.32 -3.18 0.03; Zr(s) 1.95 2.39 -1.23"}}, "notes": ["Si2H6* is taken as it lands from the gas, with no full bond from its Si to the slab. A form with one may be much lower, and may be the one in which it lands on another face.", "In RPBE the reactant lies above the free molecule at this structure, so that method's rates here mean little."], "doubts": ["Some of these results are doubtful; see the notes after them."], "notes_on_the_results": {"doubts": ["Si2H6* has a pose 0.50 eV lower in rev-vdW-DF2 that counts as broken, though its Si–Si distance is only 3.02 Å, so its energy depends on where a bond is taken to end."]}, "run_times": ["a search for a fragment's poses with the learned potential PET-MAD (62 atoms): 143 s on 16 vCPUs (Intel Xeon).", "a search for a step's saddles with the learned potential PET-MAD (62 atoms): 605 s on 16 vCPUs (AMD EPYC).", "rev-vdW-DF2 search for a saddle and its ends in our DFT code, with the learned potential PET-MAD choosing the steps, 2 runs (62 atoms): 360 to 401 s each on 16 vCPUs (AMD EPYC, Intel Xeon).", "rev-vdW-DF2 relaxation of a slab in our DFT code (54 atoms): 18 s on 16 vCPUs (AMD EPYC).", "rev-vdW-DF2 single point on a slab in our DFT code, with a search for lower electronic states, 3 runs (54 to 62 atoms): 10 to 330 s each on 16 vCPUs (AMD EPYC, Intel Xeon).", "r²SCAN+rVV10 single point on a slab in our DFT code, with a search for lower electronic states, 2 runs (54 to 62 atoms): 66 to 227 s each on 16 vCPUs (AMD EPYC, Intel Xeon).", "optB88-vdW single point on a slab in our DFT code, with a search for lower electronic states, 2 runs (54 to 62 atoms): 36 to 75 s each on 16 vCPUs (Intel Xeon).", "RPBE single point on a slab in our DFT code, with a search for lower electronic states, 2 runs (54 to 62 atoms): 22 to 42 s each on 16 vCPUs (Intel Xeon).", "searches for saddles and their ends with a learned potential, and not DFT (62 atoms): 22 s on one shared H100.", "rev-vdW-DF2 force constants of an adsorbate by finite differences in our DFT code, 2 runs (62 atoms): 121 to 158 s each on 16 vCPUs (AMD EPYC)."]}